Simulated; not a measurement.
{"stack_from_the_bottom_up": "NiAl(110) | about 12 C atoms per nm² | NiAl(110)", "subject": "The electrical resistance and the adhesion of a join that holds foreign atoms, such as an etch, a precursor or the air leaves, as at the floor of a via in a chip's wiring.", "series": ["Conductors on both sides of about 12 C atoms per nm² (what changes is the conductor)", "C between two crystals of NiAl(110) (what changes is its amount)", "About 12 foreign atoms per nm² between two crystals of NiAl(110) (what changes is their element)"], "method": {"structure": "Plane-wave PAW r²SCAN in our DFT code, at 0 K, with a smooth cutoff centred on 480 eV and no spin–orbit coupling. The slab has 113 atoms and 58 Å², with vacuum beyond it and a dipole correction. Its crystals share one plane lattice, at which each bulk was relaxed along the normal. Each lead's outer planes keep that bulk's spacing, and the upper ones move as one block. The rest was relaxed with 12 k-points in the plane and 0.2 eV of Gaussian smearing, without spin.", "search": "The learned potentials PET-MAD-XS and PET-MAD proposed forms, in 1,665 relaxations and short anneals. Those varied each crystal's translation and twin, the foreign atoms' places, those of a compound's unlike atoms, and the number of each lead's atoms at its face (by whole formula units), which come from or go to its bulk. 2 of 4 independent searches ended within 0.01 J/m² of PET-MAD's lowest. r²SCAN relaxed 13 forms, and the lowest that kept both leads' crystals whole is given. The faces, their orientation and the repeat were chosen, and the foreign atoms were kept at the join and from forming a gas's molecules, so their loss wasn't tried.", "resistance": "Landauer transmission at zero bias between two semi-infinite perfect crystals, from plane-wave PAW DFT in our DFT code, in r²SCAN, PBEsol and LAK (the meta-GGA of Lebeda, Aschebrock and Kümmel), all on one structure. The junction's potential comes from a slab of 213 atoms, with about 15 Å or more of each crystal, k-points that span 38 Å or more, a Gaussian smearing of 0.1 eV and no search for lower electronic states. Each crystal's potential comes from a bulk run of its own. The plane waves fade out smoothly around 480 eV in r²SCAN, 390 eV in PBEsol and 570 eV in LAK. The conductance per area, G, is averaged over the electrons' energies at 300 K, with the atoms at rest, and is summed over 86 inequivalent k-points in r²SCAN, on a fixed mesh of 14×12. With G₁ and G₂ the perfect crystals' ballistic conductances, the specific resistance is 1/G − (1/G₁ + 1/G₂)/2, a formula that takes the arriving electrons' directions to be randomised. 1 fΩ m² is 10⁻¹⁵ Ω m².", "adhesion": "The work of separation is the least that was found for a cut at the join, with the foreign atoms free to take any place on either face, so a fast crack may need more. The leads' atoms only relax after each such move, though that can rebuild a face. None comes from or goes to the bulk on parting, so the faces keep any vacancies of the join. The potentials relaxed 689 partings, and r²SCAN their best 4. Those came from two independent searches, whose works agreed within 0.01 J/m². They tried other places for the foreign atoms only in cuts that ran among them or within about a plane of the nearest, though then from any depth, and only relaxed the other cuts. Each half keeps the stack's plane lattice, and was shaken and relaxed by r²SCAN, with no other search for reconstructions. The energies are single points with 30 k-points and 0.15 eV of smearing, extrapolated to none, each with a search for lower electronic states, which tries other magnetic orders in r²SCAN only. PBEsol and RPBE use r²SCAN's structures, scaled evenly to their own mean volume of the two leads."}, "checks_and_errors": {"resistance": "This method missed its lab check. On sharp joins of 27 pairs of elemental metals, the main method differed from the resistances measured in cold, mostly sputtered multilayers by a factor of 1.8 on average, with 16 too high, and several off by over threefold. A magnet counted by a quarter of the sum of its two spins' resistances. Without the 4 pairs that mix most in those samples the mean factor was 1.6. Where two pairs' measurements differ by over 75%, it ordered them rightly 83% of the time. Through a layer of h-BN it was many orders of magnitude under the one measurement, whose transferred sheet may not have been in clean contact. We found no usable measurement for a conducting liner, a residue or a compound's join. As a second code, SIESTA with TBtrans repeated 88 of our smaller junctions in PBEsol, on the same structures and by the same formula. Of those, 53 had a liner or residue, and 81 were drawn at random. It gave no result on 2 more. It hadn't finished 2 more. Our DFT code's whole resistance differed from SIESTA's by a median 1.9%, and by at most 17%.", "adhesion": "Works of adhesion missed our lab check, on 12 similar pairs, nearly all with Cu. Clean cells at 0 K differed from the measurements, most of which were made hot, by 99% of their size on average (10 too high).", "our_tests_of_these_stacks": "In 12 stacks, longer leads with refined k-points moved the resistance by under 4%, but by 9% through graphene. In eight, denser k-points moved the work by under 1%. The structure is far less sure. Nearly tied forms have differed twofold in resistance. In ten such joins a repeat of 1.6 to 2 times the area, with nearly the same amount, changed the resistance by a median 11% and by up to 33%. It changed the work by a median 11% and by up to 43%, except that the weakest join's doubled. Those changes include any misses of the searches. In 12 drawn at random, a search of twice the effort from another seed ended over 0.01 J/m² lower twice and higher twice, by up to 0.09 J/m² (about 4% of a typical work). ", "limits": "A join with foreign atoms is in the lowest form that was found with the conductors' faces free to rearrange, and not as a process would leave it. Leads of one conductor are aligned or twinned, so their clean join has no ordinary grain boundary and little or no resistance, whereas two conductors' has its own. The repeat is too small for wide islands. Semilocal functionals can make an oxide or a halide conduct too well."}, "layers_in_r²SCAN": {"lower NiAl": {"crystal": "CsCl type", "surface_cells": 5, "principal_strains_in_the_plane_percent": [0.0, 0.0], "strain_along_the_normal_percent": 0.0}, "C": {"atoms": {"C": 7}, "atoms_per_nm2": 12.1, "range_of_their_heights_A": 0.01}, "upper NiAl": {"crystal": "CsCl type", "surface_cells": 5, "principal_strains_in_the_plane_percent": [0.0, 0.0], "strain_along_the_normal_percent": 0.0, "least_angle_between_its_closest_rows_and_those_of_the_crystal_below_deg": 0}, "the_conductor's_atoms_at_the_join_beyond_two_perfect_faces": 6}, "resistance": {"by_method": {"r²SCAN": {"specific_resistance_fOhm_m2": 1.38, "conductance_per_fOhm_m2": 0.4241, "perfect_crystal's_ballistic_conductance_per_fOhm_m2": 1.03, "percent_of_channels_reflected": 58.7, "change_in_the_resistance_on_every_other_k_point_percent": 2.2}, "PBEsol": {"specific_resistance_fOhm_m2": 1.33, "conductance_per_fOhm_m2": 0.4354, "perfect_crystal's_ballistic_conductance_per_fOhm_m2": 1.03, "percent_of_channels_reflected": 57.8, "change_in_the_resistance_on_every_other_k_point_percent": 2.1}, "LAK": {"specific_resistance_fOhm_m2": 1.44, "conductance_per_fOhm_m2": 0.4132, "perfect_crystal's_ballistic_conductance_per_fOhm_m2": 1.02, "percent_of_channels_reflected": 59.7, "change_in_the_resistance_on_every_other_k_point_percent": 2.5}}, "range_across_methods_as_percent_of_their_mean": 8.4, "what_it_adds_to_a_via_of_10_by_10_nm_in_r²SCAN_ohm": 13.8}, "adhesion": {"the weakest cut": {"work_of_separation_J_m2": {"r²SCAN": 2.14, "PBEsol": 2.35, "RPBE": 1.62}, "C_atoms_on_each_half": {"lower": 7, "upper": 0}, "outer_layers_of_each_relaxed_half_ending_at_its_face": {"lower": "5 Al + 5 Ni / 7 C + 3 Al + 3 Ni", "upper": "5 Al + 5 Ni / 5 Al + 5 Ni / 5 Al + 5 Ni"}, "work_functions_of_the_parted_faces_in_r²SCAN_eV": {"lower half": 4.73, "upper half": 4.85}}}, "other_low_forms": [{"r²SCAN_energy_over_the_given_form_J_m2": 0.036, "r²SCAN_specific_resistance_fOhm_m2": 1.25}, {"r²SCAN_energy_over_the_given_form_J_m2": 0.067, "r²SCAN_specific_resistance_fOhm_m2": 1.14}], "with_copper_for_comparison": {"Cu(111) | about 12 C atoms per nm² | Cu(111)": {"specific_resistance_fOhm_m2": {"r²SCAN": 0.828, "PBEsol": 0.806, "LAK": 0.855}, "work_of_separation_J_m2": {"r²SCAN": 2.26, "PBEsol": 2.6, "RPBE": 1.45}, "notes": ["On parting, 10 Cu of the leads moved by over 1 Å (up to 2.8), and the work includes whatever that rebuilding gains."]}}, "bonds_and_charges_in_r²SCAN": {"C": {"its_atoms": {"C": {"atoms": 7, "mean_bader_charge_e": -0.92}}, "their_neighbours": {"C-C": {"shortest_A": 1.41, "within_1.82_A": {"for_each_atom": 2.0, "mean_A": 1.45}}, "C-Al": {"shortest_A": 1.95, "within_2.36_A": {"for_each_atom": 1.4, "mean_A": 2.06}}, "C-Ni": {"shortest_A": 1.89, "within_2.47_A": {"for_each_atom": 1.3, "mean_A": 2.14}}}, "the_leads'_atoms_within_its_range_of_heights": {"Ni": {"atoms": 2, "mean_bader_charge_e": -0.94}, "Al": {"atoms": 2, "mean_bader_charge_e": 2.02}}, "the_leads'_atoms_that_it_touches_beyond_that_range": {"Al": {"atoms": 7, "mean_bader_charge_e": 2.01}, "Ni": {"atoms": 5, "mean_bader_charge_e": -1.29}}}, "the leads' deeper relaxed planes": {"lower NiAl": {"Al": {"atoms": 10, "mean_bader_charge_e": 1.95}, "Ni": {"atoms": 10, "mean_bader_charge_e": -1.89}}, "upper NiAl": {"Ni": {"atoms": 10, "mean_bader_charge_e": -1.89}, "Al": {"atoms": 10, "mean_bader_charge_e": 1.95}}}, "net_bader_charge_e_per_nm2": {"C": -11.1}}, "notes": ["From the bottom up, the repeat's layers of atoms around the C are 5 Al + 5 Ni / 5 Al + 5 Ni / 7 C + 3 Al + 3 Ni / 5 Al + 5 Ni / 5 Al + 5 Ni, with 2.0, 2.1, 2.1 and 2.0 Å between their mean heights. Those foreign atoms have 7 bonds to each other. The plane there that the fewest bonds between the leads' atoms cross has 59% as many as in the lower crystal, counting a bond as fading from 2.55 to 2.85 Å."], "structure": {"about": "The relaxed slab. Its first 20 atoms and its next 20 are perfect crystal, which the lower and the upper lead continue.", "cell_A": [[7.0148, 0.0, 0.0], [2.3382, 8.267, 0.0], [0.0, 0.0, 34.0]], "atoms_A": [["Al", 7.015, 2.48, 8.525], ["Al", 2.338, 5.787, 8.525], ["Al", 2.338, 0.827, 8.525], ["Al", 4.676, 4.133, 8.525], ["Al", 7.015, 7.44, 8.525], ["Ni", 4.676, 1.653, 8.525], ["Ni", 7.015, 4.96, 8.525], ["Ni", 0.0, 0.0, 8.525], ["Ni", 2.338, 3.307, 8.525], ["Ni", 4.676, 6.614, 8.525], ["Al", 5.846, 0.827, 6.5], ["Al", 1.169, 4.133, 6.5], ["Al", 3.507, 7.44, 6.5], ["Al", 3.507, 2.48, 6.5], ["Al", 5.846, 5.787, 6.5], ["Ni", 3.507, 0.0, 6.5], ["Ni", 5.846, 3.307, 6.5], ["Ni", 8.184, 6.614, 6.5], ["Ni", 1.169, 1.653, 6.5], ["Ni", 3.507, 4.96, 6.5], ["Ni", 7.001, 4.94, 24.792], ["Ni", 9.339, 8.247, 24.792], ["Ni", 2.324, 3.287, 24.792], ["Ni", 4.662, 6.593, 24.792], ["Ni", 4.662, 1.633, 24.792], ["Al", 2.324, 5.767, 24.792], ["Al", 2.324, 0.807, 24.792], ["Al", 4.662, 4.113, 24.792], ["Al", 7.001, 7.42, 24.792], ["Al", 7.001, 2.46, 24.792], ["Ni", 8.17, 6.593, 26.817], ["Ni", 1.155, 1.633, 26.817], ["Ni", 3.493, 4.94, 26.817], ["Ni", 5.832, 8.247, 26.817], ["Ni", 5.832, 3.287, 26.817], ["Al", 3.493, 7.42, 26.817], ["Al", 3.493, 2.46, 26.817], ["Al", 5.832, 5.767, 26.817], ["Al", 5.832, 0.807, 26.817], ["Al", 8.17, 4.113, 26.817], ["Al", 3.407, 7.349, 14.813], ["Al", 3.558, 2.552, 14.553], ["Al", 5.866, 5.781, 14.587], ["Al", 5.785, 0.742, 14.631], ["Al", 1.213, 4.177, 14.619], ["Ni", 8.202, 6.566, 14.411], ["Ni", 1.071, 1.557, 14.576], ["Ni", 3.556, 4.996, 14.426], ["Ni", 5.683, 8.248, 14.597], ["Ni", 5.91, 3.341, 14.508], ["Al", 2.357, 5.775, 12.491], ["Al", 2.312, 0.823, 12.592], ["Al", 4.7, 4.136, 12.524], ["Al", 6.974, 7.443, 12.569], ["Al", 7.017, 2.462, 12.564], ["Ni", 7.044, 4.955, 12.561], ["Ni", 2.335, 8.253, 12.62], ["Ni", 2.325, 3.295, 12.62], ["Ni", 4.647, 6.63, 12.583], ["Ni", 4.672, 1.632, 12.644], ["Al", 1.183, 4.128, 10.539], ["Al", 3.498, 7.447, 10.545], ["Al", 3.513, 2.475, 10.567], ["Al", 5.846, 5.795, 10.546], ["Al", 5.838, 0.828, 10.565], ["Ni", 5.864, 3.317, 10.538], ["Ni", 8.171, 6.619, 10.544], ["Ni", 1.17, 1.651, 10.552], ["Ni", 3.528, 4.961, 10.509], ["Ni", 3.491, -0.002, 10.563], ["Ni", 5.671, 8.238, 18.722], ["Ni", 5.902, 3.331, 18.81], ["Ni", 8.189, 6.553, 18.902], ["Ni", 1.065, 1.545, 18.742], ["Ni", 3.546, 4.982, 18.892], ["Al", 5.776, 0.732, 18.684], ["Al", 1.204, 4.163, 18.699], ["Al", 3.398, 7.336, 18.503], ["Al", 3.55, 2.541, 18.761], ["Al", 5.855, 5.772, 18.73], ["Ni", 4.662, 1.618, 20.671], ["Ni", 7.033, 4.942, 20.756], ["Ni", 2.324, 8.239, 20.695], ["Ni", 2.316, 3.281, 20.697], ["Ni", 4.636, 6.617, 20.735], ["Al", 7.007, 2.448, 20.753], ["Al", 2.345, 5.762, 20.825], ["Al", 2.301, 0.81, 20.727], ["Al", 4.689, 4.122, 20.794], ["Al", 6.963, 7.43, 20.747], ["Ni", 5.852, 3.299, 22.779], ["Ni", 8.158, 6.602, 22.773], ["Ni", 1.158, 1.635, 22.766], ["Ni", 3.515, 4.944, 22.806], ["Ni", 5.817, 8.247, 22.755], ["Al", 1.171, 4.111, 22.777], ["Al", 3.485, 7.43, 22.772], ["Al", 3.501, 2.458, 22.75], ["Al", 5.833, 5.777, 22.771], ["Al", 5.826, 0.81, 22.751], ["Ni", 4.953, 6.728, 16.657], ["C", 3.531, 2.562, 16.655], ["C", 3.843, 1.161, 16.652], ["Al", 7.466, 7.073, 16.656], ["Ni", 6.811, 4.693, 16.661], ["C", 2.108, 2.671, 16.653], ["C", 1.476, 1.373, 16.66], ["Al", 4.482, 4.295, 16.658], ["C", 2.604, 0.371, 16.66], ["C", 5.237, 0.755, 16.656], ["Al", 6.611, 2.215, 16.661], ["Ni", 2.391, 5.652, 16.657], ["C", 1.536, 3.964, 16.659]]}, "run_times": ["r²SCAN relaxation of a bulk crystal, in our DFT code (2 atoms): 6 s on 8 vCPUs (AMD EPYC).", "r²SCAN relaxation of the bulk crystals on their common plane lattice, in our DFT code (2 atoms): 13 s on 16 vCPUs (AMD EPYC).", "search for the stack's forms with the learned potentials PET-MAD-XS and PET-MAD, 4 runs (113 atoms): 2,406 to 4,395 s each on 16 vCPUs (AMD EPYC).", "r²SCAN relaxation of the stack, in our DFT code, 13 runs (107 to 115 atoms): 152 to 765 s each on 16 vCPUs (AMD EPYC, Intel Xeon).", "r²SCAN single point of a strained bulk crystal, in our DFT code (2 atoms): 12 s on 16 vCPUs (AMD EPYC).", "r²SCAN single point, in our DFT code, 3 runs (113 atoms): 834 to 1,279 s each on 32 vCPUs (Intel Xeon).", "search for the weakest cut with the learned potentials PET-MAD-XS and PET-MAD, 2 runs (113 atoms): 277 to 284 s each on 16 vCPUs (AMD EPYC).", "r²SCAN relaxation of one of the parted halves, in our DFT code, 8 runs (50 to 63 atoms): 39 to 218 s each on 16 vCPUs (AMD EPYC, Intel Xeon).", "r²SCAN single point, in our DFT code, 2 runs (50 to 63 atoms): 586 to 786 s each on 16 vCPUs (AMD EPYC, Intel Xeon).", "PBEsol relaxation of a bulk crystal, in our DFT code (2 atoms): 8 s on 8 vCPUs (AMD EPYC).", "PBEsol single point, in our DFT code, 2 runs (50 to 63 atoms): 212 to 452 s each on 16 vCPUs (Intel Xeon).", "RPBE relaxation of a bulk crystal, in our DFT code (2 atoms): 11 s on 8 vCPUs (AMD EPYC).", "RPBE single point, in our DFT code, 2 runs (50 to 63 atoms): 392 to 502 s each on 16 vCPUs (Intel Xeon).", "PBEsol single point, in our DFT code (113 atoms): 636 s on 32 vCPUs (Intel Xeon).", "RPBE single point, in our DFT code (113 atoms): 413 s on 32 vCPUs (Intel Xeon).", "r²SCAN transmission in our DFT code, 3 runs (213 atoms): 773 to 2,406 s each on 32 vCPUs (AMD EPYC, Intel Xeon).", "PBEsol transmission in our DFT code (213 atoms): 558 s on 32 vCPUs (AMD EPYC).", "LAK transmission in our DFT code (213 atoms): 1,600 s on 32 vCPUs (AMD EPYC)."]}